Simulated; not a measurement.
{"formula": "V6MnRh", "space_group": "Amm2", "property": "magnetic moments under pressure", "method": {"name": "r²SCAN, from cells of slightly less and more volume with the shape and atoms relaxed, at 0 K", "program": "dft", "known_error": "In our tests of r²SCAN on three strongly magnetic metals, the net moment's fall with pressure was within 12% of the measured one in two of them, but three times too small in YFe₂, and in 29 crystals whose d ln m/d ln V was 1 or more, another meta-GGA found no magnetic order in half, and typically differed by a factor of two in the rest."}, "notes": ["The remaining notes are on the crystal's structure and ground state.", "r²SCAN can give a metal moments that are too large, or that the real one lacks, and can choose the wrong order."], "values": {"log_moment_slope_with_log_volume": 18.1, "hydrostatic_bulk_modulus_GPa": 155}, "structure": {"cell": {"a": 4.161, "b": 5.935, "c": 8.363}, "sites": [["V", "2a", 0, 0, 0], ["V", "2b", 0.5, 0, 0.2467], ["V", "4d", 0, 0.2421, 0.2474], ["V", "4e", 0.5, 0.2476, 0.4977], ["Mn", "2a", 0, 0, 0.4954], ["Rh", "2b", 0.5, 0, 0.747]], "relaxed_in": "r²SCAN", "starting_structure": "a calculated one from the Alexandria database"}, "ground_state": {"method": "r²SCAN", "program": "dft", "energy_above_hull_meV_per_atom": 49, "magnetic_order": "ferrimagnetic"}, "notes_on_the_results": {"notes": ["With 2% less and more volume (steps of 0.02 in ln V), and the shape and atoms relaxed, in the same magnetic order, the pressure changes by +3.33 and −2.86 GPa, which is a bulk modulus of 155 GPa. Each 1% of volume changes a by 0.32%, b by 0.35% and c by 0.33%.", "The integral of the spin density's size, which is 0.59 μB per atom, changes by −40.29% when squeezed and by +32.18% when stretched, so d ln m/d ln V is 18.12. The net moment changes by −0.068 and +0.049 μB per formula unit."]}, "run_times": {"this_property": ["r²SCAN relaxation in a fixed cell, 10 runs (8 atoms, 864 k-points, spin-polarised): from 34 s (3 steps) to 2.4 min (5 steps) on 16 vCPUs, summing to 12 min."]}}